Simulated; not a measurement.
{"formula": "Rb5UO5", "space_group": "C2/m", "property": "relaxed structure and formation energy", "method": {"name": "r²SCAN+U (U = 1 eV on uranium)", "program": "dft", "known_error": "On oxides and halides of Ce and uranium in our tests, it missed measured formation enthalpies by 0.04 eV per atom on average."}, "notes": ["A learned potential took the relaxation's first steps, and DFT finished it. No distortion of lower symmetry was looked for, except any that an order of spins or orbitals brings, so the crystal may be unstable against one.", "The values with spin–orbit coupling rest on a further run, with no atom moved. All the others leave it out.", "The hull is built from a list of measured and predicted phases of these elements, in the same method. Most of those were relaxed by a learned potential and then loosely by DFT, which in a few left the potential's cell as it was.", "The energies of the metals with a U, and of O₂, F₂ and Cl₂, each have a shift that is fitted to measured formation enthalpies.", "The states at the Fermi level are averaged over about 0.1 eV.", "A label such as Rb1 counts that element's sites, in the structure's order.", "The formation energy is relative to bcc Rb, uranium's fitted energy and O₂'s fitted energy.", "Our list of phases has no other structure of this formula, so none was compared.", "Uranium has no stable isotope, so this crystal is radioactive.", "The formation energy isn't corrected for spin–orbit coupling."], "caution": "Some of these results are doubtful; see the notes after them.", "structure": {"cell": {"a": 14.608, "b": 4.456, "c": 9.734, "beta": 102.95}, "sites": [["Rb", "2a", 0, 0, 0], ["Rb", "4i", 0.3447, 0, 0.6354], ["Rb", "4i", 0.365, 0, 0.2465], ["U", "2c", 0, 0, 0.5], ["O", "2d", 0, 0.5, 0.5], ["O", "4i", 0.007, 0, 0.291], ["O", "4i", 0.1425, 0, 0.5598]], "relaxed_in": "r²SCAN+U (U = 1 eV on uranium)", "before_relaxation": {"source": "a calculated one from the Alexandria database", "space_group": "C2/m", "cell": {"a": 14.847, "b": 4.479, "c": 9.834, "beta": 105.22}, "sites": [["Rb", "2a", 0, 0, 0], ["Rb", "4i", 0.3473, 0, 0.6326], ["Rb", "4i", 0.3624, 0, 0.2397], ["U", "2c", 0, 0, 0.5], ["O", "2d", 0, 0.5, 0.5], ["O", "4i", 0.005, 0, 0.2913], ["O", "4i", 0.143, 0, 0.5651]]}}, "values": {"formation_energy_eV_per_atom": -2.16, "energy_above_hull_meV_per_atom": 21, "band_gap_eV": 0.0, "states_at_fermi_level_per_eV_per_atom": 0.12, "unenhanced_sommerfeld_coefficient_mJ_per_K2_per_mol_of_atoms": 0.28, "density_g_per_cm3": 4.01, "volume_Å3_per_atom": 28.07, "magnetic_order": "none", "band_gap_with_spin_orbit_eV": 0.0, "states_at_fermi_level_with_spin_orbit_per_eV_per_atom": 0.12, "dimensions_of_bonding": 3, "is_polar": false, "nearest_neighbours_Å": {"U–O": 2.03, "Rb–O": 2.79}, "neighbours": {"Rb1": "2 O at 2.81 Å (180° apart)", "Rb2": "6 O at 2.87 to 3.08 Å", "Rb3": "5 O (1 at 2.79, 2 at 2.94 and 2 at 3.01 Å)", "U": "6 O (2 at 2.03, 2 at 2.06 and 2 at 2.23 Å) [UO₆ octahedron]", "O1": "2 U at 2.23 Å (180° apart) and 4 Rb (2 at 2.79 and 2 at 2.87 Å)", "O2 and O3": "1 U at 2.03 to 2.06 Å and 5 Rb at 2.81 to 3.08 Å"}, "shortest_distances_of_other_pairs_Å": {"Rb–U": 3.57, "Rb–Rb": 3.86}, "lowest_mixture_of_other_formulas": [{"formula": "Rb4UO5", "space_group": "P-1", "share_of_atoms": 0.909, "formation_energy_eV_per_atom": -2.399, "structure_is_by_analogy": true}, {"formula": "Rb", "share_of_atoms": 0.091}], "energy_above_that_mixture_meV_per_atom": 21}, "notes_on_the_results": {"notes": ["Through its 6 O, U shares corners with 2 U (U–O–U 180°). That count leaves out Rb.", "The relaxed crystal is itself among the listed phases, one from Alexandria.", "No moments survive from a start with parallel spins.", "Occupations of the f shells' natural orbitals, out of 1 for each spin, with U = 1 eV on uranium: U, 0.34, 0.33, 0.20, 0.16, 0.13 × 2, 0.00 in both spins.", "Its Fermi level lies about 0.9 eV above a gap of about 1.0 eV, with 1 electron between them for every 11 atoms.", "The crystal comes out as a metal with its U, which suits insulators: a U favours moments, and an order of charges or orbitals that would open a gap can be missed."]}, "run_times": {"relaxation_and_ground_state": ["The learned potential PET-OMat, first guess at the structure, which DFT may not use (11 atoms): 8 s on 4 vCPUs (Intel Xeon).", "r²SCAN+U single point, 2 runs (11 atoms): 37 s (108 k-points, light settings) and 78 s (36 k-points, spin-polarised) on 4 vCPUs (Intel Xeon).", "r²SCAN+U single point, 2 runs (11 atoms): 13 s (108 k-points, spin-polarised, light settings) and 14 s (375 k-points) on 16 vCPUs (AMD EPYC).", "r²SCAN+U relaxation (11 atoms, 120 k-points, 8 steps): 43 s on 16 vCPUs (AMD EPYC).", "r²SCAN+U single point with band energies (11 atoms, 375 k-points, bands at 229 k-points): 18 s on 16 vCPUs (AMD EPYC).", "r²SCAN+U single point with density of states (11 atoms, 60 k-points, 480-point k-mesh for the density of states): 9 s on 16 vCPUs (AMD EPYC).", "r²SCAN+U+SOC single point with density of states (11 atoms, 60 k-points, 480-point k-mesh for the density of states): 82 s on 16 vCPUs (AMD EPYC).", "Together these used 56 vCPU-minutes."]}}